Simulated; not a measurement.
{"formula": "Cs9InO4", "space_group": "I4/mcm", "property": "Bader charges", "method": {"name": "r²SCAN+rVV10, with Bader's analysis of the density", "program": "our DFT code", "known_error": "In our tests on over 100 crystals, our DFT code's and VASP's mean charges of an element differed by 0.01 e in the median, and by about 0.3 e at most, in perchlorates, where our DFT code's match a calculation with all the electrons."}, "notes": ["Sites are numbered by element in the order of the structure's list, and are given only where an element's atoms differ by 0.05 e or more.", "A Bader charge is not an oxidation state: in a salt it's usually smaller, and in an alloy it also counts how the atoms share the space.", "Our own script averages the atoms' charges, and gives any maximum of the density on a bond between two like atoms of a non-metal or metalloid to those atoms.", "Electrons between the atoms, as in an electride, count as an atom's unless the density has a maximum there."], "caution": "The crystal's structure or ground state is in some doubt; see the notes after the results.", "values": {"mean_charges_e": {"Cs": 0.43, "In": 1.63, "O": -1.39}, "charges_of_unlike_sites_e": {"Cs1": -0.73, "Cs2": 0.67, "Cs3": 0.53, "Cs4": 0.56}, "mean_basin_volumes_Å3": {"Cs": 77.0, "In": 15.3, "O": 19.2}}, "structure": {"cell": {"a": 15.632, "c": 12.847}, "sites": [["Cs", "4c", 0, 0, 0], ["Cs", "8h", 0.0797, 0.5797, 0], ["Cs", "8h", 0.3334, 0.8334, 0], ["Cs", "16j", 0.2738, 0, 0.25], ["In", "4b", 0, 0.5, 0.25], ["O", "16l", 0.0748, 0.5748, 0.3483]], "relaxed_in": "r²SCAN+rVV10", "starting_structure": "a calculated one from the Open Quantum Materials Database"}, "ground_state": {"method": "r²SCAN+rVV10", "program": "our DFT code", "energy_above_hull_meV_per_atom": 0, "magnetic_order": "ferromagnetic", "kind_of_order_is_decided_in_this_method": false}, "notes_on_the_results": {"notes": ["The remaining notes are on the crystal's structure and ground state.", "The magnetic order is undecided, since no order with opposed spins was tried. DFT often gives a metal weak moments that the real one lacks, so this one's may not be real."]}, "run_times": {"this_property": ["Our DFT code, r²SCAN+rVV10 single point with Bader charges (28 atoms, 4×4×4 k-mesh, spin-polarised): 2.6 min on 16 vCPUs (AMD EPYC)."]}}